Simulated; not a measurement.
{"compound": "Co2Hg(CO)8", "formula": "C8Co2HgO8", "g_per_mol": 542.5, "ligands_with_charges_guessed_from_their_bond_lengths": {"CO": "[C-]#[O+], bound by 1 C"}, "crystal": "The start is a measured structure (at 90 K, Faye L. Bowles et al., 2013, doi:10.1039/c3cc41773e; COD 7109403). As it's used here, it's in P2_1/c and is made of molecules, with 4 C8Co2HgO8 in a primitive cell.", "method": "Plane-wave PAW DFT in VASP 6.6.1, at 520 eV, without spin–orbit coupling. rev-vdW-DF2 relaxed the crystal, with its cell and in its starting symmetry unless a mode at Γ proved clearly unstable, and the free molecule. r²SCAN-D4, r²SCAN+rVV10 and, in all but the dearest crystals, PBE0-D4 are single points on those structures. The compound is taken to stay this crystal and to evaporate whole: melting, other crystal forms, the loss of a ligand and decomposition weren't calculated, so a value doesn't show that it can be sublimed. Each molecule is in a cube that keeps it over 9 Å from its images, with a dipole correction. The crystal's k-mesh is 3×2×1 for its energies, in a primitive cell of 6.5×12.2×16.3 Å. PBE0's exact exchange is cut off at 7 Å in both phases. No larger or smaller molecule was tried in the vapour. Every method shares rev-vdW-DF2's harmonic vibrations. The crystal has no thermal expansion or disorder, which overstates the entropy of sublimation and the pressure. The gas is ideal, with one conformer and any mirror image. Above its melting point the real pressure is the liquid's, which is lower. The vibrations come from finite differences, of 0.007 Å in the gas and 0.007 Å in the crystal, in a cell of 152 atoms at one k-point, with Phonopy and no dipole–dipole correction. Imaginary modes count as real, and none as under 8 cm⁻¹. By our own approximation, each group that can turn has a weak further spring, so that its entropy tends to a free rotor's and doesn't grow without limit.", "known_errors": ["In a check against measurements, rev-vdW-DF2 met our marks for enthalpies and temperatures, but missed our mark for changes between like compounds. They're mostly halides, carbonyls, cyclopentadienyls and β-diketonates, with no amide or alkoxide. Some vibrations, single points and gases' shapes were redone after its first scores.", "On 69 measured crystals the enthalpy's mean error was 13% in rev-vdW-DF2, 13% in r²SCAN-D4, 19% in r²SCAN+rVV10 and 11% in PBE0-D4, with biases of +8%, +3%, +17% and +3%. Part of that is the measurements', as two of one compound differ by 13% on average, in the 39 that have several. In rev-vdW-DF2 the change between 92 like pairs was off by 14 kJ/mol (81% of its mean size), with the right sign in 40 of the 53 changes of 10 kJ/mol or more.", "On 29, the kelvins at which a measured pressure is reached were off by 8%, 12%, 8% and 12%, in that order of methods, and the pressures by a mean 1.0, 1.6, 1.0 and 1.7 powers of ten. For the 16 metal-organics, hypothetical packings included, log10 of the calculated pressure over the measured one averaged +1.2, +1.9, +0.1 and +2.4, and 9 M(acac)3's entropies of sublimation were 12 to 20% too high, which r²SCAN+rVV10's high enthalpies offset.", "Hypothetical packings were off by 24% in 25 enthalpies and 15% in 6 temperatures, in rev-vdW-DF2. The worst temperature, ZrBr4's, was off by -44%.", "A second DFT program, our DFT code, repeated 44 early crystals' static energies on the same structures. It differed by a mean 1.5% in r²SCAN+rVV10, but was always lower in rev-vdW-DF2: by 4 to 7% for compounds with carbon, and by up to 18% for halides.", "In small crystals, 680 eV (six tested) or finer grids (five) moved the static energies by 0.6% at most. Another 3 Å on the least vacuum and the mesh's least repeat (eleven) moved them by up to 0.3%, or 2% in SbI3. A larger cell for the vibrations moved six crystals' entropies by up to 1.6%, and their lowest optical modes by up to 7%, but in 39 whose first cell had forces of over 0.04 eV/Å it moved the entropy by up to 6%, and in 17 of those a low mode by 10 to 58%. ", "For a random 30 early molecules of over 35 atoms, a longer search of the gas's shapes, from another seed, gained at most 0.6 kJ/mol (0.3% of the static energy). "], "spin": {"net_unpaired_electrons": "0", "about": "No other spin of the crystal's own molecule was calculated."}, "sublimation": [{"change": "Co2Hg(CO)8, crystal → Co2Hg(CO)8, gas", "static_energy_kJ_per_mol": {"rev-vdW-DF2": 99.5, "r²SCAN-D4": 106.2, "r²SCAN+rVV10": 120.0, "PBE0-D4": 105.5, "range": "20.5 kJ/mol, 19% of their mean size"}, "enthalpy_at_298_K_kJ_per_mol": {"rev-vdW-DF2": 94.2, "r²SCAN-D4": 101.0, "r²SCAN+rVV10": 114.7, "PBE0-D4": 100.2, "range": "20.5 kJ/mol, 20% of their mean size"}, "entropy_at_298_K_and_1_bar_J_per_mol_K": 240, "zero_point_change_kJ_per_mol": -3.8}], "vapour_pressure_over_the_crystal": {"°C": [0, 25, 50, 100], "log10_Pa": {"r²SCAN-D4": [-1.8, -0.2, 1.2, 3.4], "r²SCAN+rVV10": [-4.4, -2.6, 1.4], "PBE0-D4": [-1.7, 0.0, 1.3, 3.5]}, "K_at_which_it_is_133_Pa_(1_Torr)": {"rev-vdW-DF2": 320, "r²SCAN-D4": 343, "r²SCAN+rVV10": 390, "PBE0-D4": 340, "range": "70 K, 20% of their mean size"}}, "parts_of_the_first_static_energy_kJ_per_mol": {"parting_the_rigid_molecules_in_rev-vdW-DF2": 100.4, "their_relaxing_in_the_gas_in_rev-vdW-DF2": -0.9, "the_D4_term_of_r²SCAN-D4": 61.2, "the_D4_term_of_PBE0-D4": 114.1}, "in_rev-vdW-DF2": {"mean_bonds_Å": {"measured": {"Co–C": 1.804, "Co–Hg": 2.511}, "relaxed_crystal": {"Co–C": 1.781, "Co–Hg": 2.538}, "gas": {"Co–C": 1.784, "Co–Hg": 2.539}}, "crystal": {"density_g_per_cm3": 2.832, "short_contacts_between_molecules_Å": {"C···C": 3.43, "O···C": 3.16, "O···O": 2.98, "Hg···O": 3.53}, "lowest_optical_modes_at_Γ_cm-1": "20 21 23 23 23 25 28 28 31 31 35 36", "space_group": "P2_1/c", "hall_symbol": "-P 2ybc", "cell_Å_and_degrees": [6.502, 16.318, 12.201, 90.0, 100.609, 90.0], "fractional_sites": "Hg 0.6172 0.8289 0.6224; Co 0.4138 0.6990 0.5623; Co 0.8256 0.9568 0.6898; O 0.1880 0.5483 0.4866; O 0.4799 0.6651 0.8037; O 0.0785 0.8135 0.4656; O 0.7643 0.6675 0.4458; O 0.4804 0.9799 0.8126; O 0.7357 0.0073 0.4543; O 0.0603 0.1026 0.7796; O 0.1613 0.8362 0.7591; C 0.2762 0.6080 0.5169; C 0.4563 0.6808 0.7094; C 0.2145 0.7702 0.5043; C 0.6288 0.6819 0.4929; C 0.6151 0.9683 0.7639; C 0.7696 0.9850 0.5463; C 0.9698 0.0446 0.7437; C 0.0252 0.8822 0.7315"}, "gas": {"Co2Hg(CO)8": {"search": "The learned potential OrbMol-v2 relaxed 40 shaken starts, with any groups turned, and no other isomer tried. DFT relaxed the shape that it has in the crystal's start, and the potential's lowest. They ended within 0.3 kJ/mol.", "ligand_atoms_at_bonding_distance": "Co has 4 C (×2)", "dipole_D": 0.04, "symmetry_within_0.3_Å": {"symmetry_number": 6}, "lowest_modes_cm-1": "5i 22 22 40 40 47 47 75 78 78 84 84", "structure_Å": "Hg 0.000 0.000 0.000; Co 1.539 1.368 -1.486; Co -1.539 -1.368 1.486; O 3.312 2.945 -3.198; O -0.509 3.462 -1.161; O 3.500 0.944 0.672; O 1.075 -0.791 -3.437; O -1.635 -3.201 -0.820; O -3.220 1.052 1.456; O -3.312 -2.945 3.198; O 0.790 -1.466 3.290; C 2.611 2.322 -2.522; C 0.272 2.612 -1.263; C 2.699 1.087 -0.153; C 1.231 0.037 -2.641; C -1.570 -2.454 0.064; C -2.529 0.121 1.441; C -2.611 -2.322 2.522; C -0.102 -1.403 2.552"}}}, "doubts": ["Some of these results are doubtful; see the notes after them."], "notes_on_the_results": {"doubts": ["Free Co2Hg(CO)8 has 1 mode under 15 cm⁻¹ in size. Unless it's only a group's turning, such a mode swings too far in the harmonic model, and each may overstate the pressure two to four times."]}, "run_times": ["r²SCAN single point on a molecule, to choose its spin, in VASP (19 atoms): 70 s on 16 vCPUs (Intel Xeon).", "rev-vdW-DF2 relaxation of a crystal and its cell in VASP (76 atoms): 3,155 s on 16 vCPUs (AMD EPYC).", "rev-vdW-DF2 force constants of a crystal by finite differences in VASP, 5 runs (152 atoms): 11,329 to 15,100 s each on 16 vCPUs (AMD EPYC, Intel Xeon).", "phonons and free energies from the force constants, in Phonopy (76 atoms): 4 s on 4 vCPUs (Intel Xeon).", "single points on a crystal, up to r²SCAN+rVV10, in VASP (76 atoms): 1,154 s on 16 vCPUs (Intel Xeon).", "single points on a crystal, up to PBE0, in VASP (76 atoms): 9,011 s on 32 vCPUs (Intel Xeon).", "rev-vdW-DF2 single point on a molecule in its crystal's shape, in VASP (19 atoms): 144 s on 16 vCPUs (Intel Xeon).", "a search of a molecule's shapes, with the learned potential OrbMol-v2 (19 atoms): 34 s on 8 vCPUs (Intel Xeon).", "rev-vdW-DF2 relaxation of a molecule in VASP, 2 runs (19 atoms): 981 to 1,291 s each on 16 vCPUs (Intel Xeon).", "rev-vdW-DF2 force constants of a molecule by finite differences in VASP (19 atoms): 2,115 s on 16 vCPUs (AMD EPYC).", "single points on a molecule, up to r²SCAN+rVV10, in VASP (19 atoms): 392 s on 16 vCPUs (Intel Xeon).", "single points on a molecule, up to PBE0, in VASP (19 atoms): 282 s on 16 vCPUs (Intel Xeon)."]}